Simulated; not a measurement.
{"formula": "GaAlN2", "space_group": "I-42d", "property": "doping limits", "method": {"name": "r²SCAN supercells of the charged native defects, at one k-point, corrected for their size, and set against HSE06's band edges", "program": "VASP 6.6.1, with our DFT code for the band edges and the permittivity, and pydefect 0.10.1 for the correction", "known_error": "Where two crystals' limits differed by 0.75 eV or more, the one with the lower value had reached the higher measured carrier density in 26 of 26 p-type pairs, mostly against three oxides, and 36 of 47 n-type ones, and in wide gaps the limits can be too hopeful by 0.7 eV or more."}, "notes": ["The limits are from vacancies of Ga, Al and N; interstitial Ga, Al and N; the antisites N on Ga, N on Al, Ga on N, Al on N and Ga on Al. Net charges are in brackets, with any spin. With its electrons paired, each is taken at its usual charges, or, if it has none, at growing charges of both signs, up to one that is too great for it, and beyond 4 only as far as its ions' full charges lead. Unpaired electrons are tried where one of those states has a level for them. A listed state needn't be the defect's stable one anywhere in the gap, and at a high charge may include carriers that the host traps beside it. The supercell has 80 atoms, and its images lie 9.9 Å apart. There, at one mean-value k-point, away from Γ, VASP relaxed 109 defect structures with PBEsol, and then, with r²SCAN, each defect's best at each charge that it held. A relaxation stops, often at its first step in the second functional, once it is predicted to gain under 4 meV more in the first or 8 meV in the second, and that gain is counted. One that runs out of steps may have up to 50 meV left. The size correction (after Kumagai and Oba) uses a static permittivity of 8.9.", "A limit is the Fermi level at which the first of these native defects costs nothing, and says nothing of whether a dopant dissolves or is shallow.", "The remaining notes are on the crystal's structure and ground state.", "The gap in r²SCAN is typically 20 to 30% too narrow, by our tests."], "caution": "Some of these results are doubtful; see the notes after them.", "values": {"host_band_gap_eV": 4.23, "p_type_limit_above_valence_band_eV": 0.19, "n_type_limit_below_conduction_band_eV": -0.76, "growth_for_these_limits": "the best for each doping"}, "structure": {"cell": {"a": 4.432, "c": 8.871}, "sites": [["Ga", "4a", 0, 0, 0], ["Al", "4b", 0, 0, 0.5], ["N", "8d", 0.2626, 0.25, 0.125]], "relaxed_in": "r²SCAN", "starting_structure": "a calculated one from the Alexandria database"}, "ground_state": {"method": "r²SCAN", "program": "our DFT code", "energy_above_hull_meV_per_atom": 14, "magnetic_order": "none"}, "notes_on_the_results": {"notes": ["Aligned by the mean electrostatic potential, HSE06's valence-band top lies 0.62 eV below r²SCAN's, and its conduction-band bottom 0.17 eV above r²SCAN's, whose gap is 3.43 eV with the supercell's settings. The chemical potentials are bounded by the crystal's competing phases, calculated in our DFT code with r²SCAN at 0 K, and by N₂ at 1000 K and 1 bar, with free energies from CODATA and the NIST-JANAF tables. Any lower form of its own formula is ignored. These energies put the crystal 14 meV per atom above its competing phases of other formulas, which is within the functional's error, so it is taken as level with them, which narrows the chemical potentials' range or fixes them.", "p-type limit: 0.19 eV, counted from the valence-band top into the gap. With the Fermi level there, the N vacancy (3+) and interstitial Al (3+) cost nothing. This is with chemical potentials, counted from the elements at 0 K, of −0.28 eV for Ga, −2.23 eV for Al and −1.03 eV for N, in equilibrium with N₂ gas at 1000 K and 1 bar, solid AlN from the Materials Project and solid GaN from the Materials Project.", "In that growth, with the Fermi level at the valence-band top, the formation energies, in the order in which the donors would pin it, are −0.58 eV for the N vacancy (3+), −0.57 eV for interstitial Al (3+), −0.07 eV for the N vacancy (2+, spin 1/2), 0.38 eV for interstitial Ga (3+), 0.74 eV for Ga on N (4+), 1.51 eV for Al on N (4+), 2.41 eV for Al on N (5+, spin 1/2), 0.62 eV for the N vacancy (+), 2.28 eV for Ga on N (3+, spin 1/2), 3.01 eV for interstitial N (3+), 3.25 eV for Al on N (3+, spin 1/2), 3.02 eV for interstitial N (2+, spin 1/2), 3.15 eV for interstitial Ga (2+, spin 1/2), 3.19 eV for interstitial Al (2+, spin 1/2), 3.73 eV for Ga on N (2+, spin 1), 5.37 eV for Al on N (2+), 5.69 eV for N on Al (2+), 6.18 eV for N on Ga (2+), 3.62 eV for interstitial N (+, spin 1), 5.63 eV for Ga on N (+, spin 1/2), 6.06 eV for interstitial Ga (+), 6.92 eV for N on Al (+, spin 1/2), 7.18 eV for N on Ga (+, spin 1/2) and 8.03 eV for Al on N (+, spin 1/2). Where a defect costs more at a greater charge, by these energies it never takes that charge with the Fermi level in the gap. Around the N vacancy (3+), its 2 nearest Al (at first 1.89 Å away) move about 0.45 Å outwards, and its 2 nearest Ga (at first 1.95 Å away) move about 0.4 Å outwards.", "n-type limit: −0.76 eV, counted from the conduction-band bottom into the gap, and so inside the band. Only with the Fermi level there would the Ga vacancy (3−) cost nothing. This is with chemical potentials, counted from the elements at 0 K, of 0.00 eV for Ga, −1.96 eV for Al and −1.31 eV for N, in equilibrium with elemental Ga, solid AlN from the Materials Project and solid GaN from the Materials Project.", "In that growth, with the Fermi level at the conduction-band bottom, the formation energies, in the order in which the acceptors would pin it, are 2.28 eV for the Ga vacancy (3−), 2.61 eV for the Al vacancy (3−), 5.24 eV for the N vacancy (3−), 3.55 eV for the Ga vacancy (2−, spin 1/2), 3.80 eV for the Al vacancy (2−, spin 1/2), 6.21 eV for interstitial N (3−), 4.16 eV for the N vacancy (2−, spin 1/2), 8.51 eV for N on Ga (4−), 13.09 eV for N on Ga (6−), 13.64 eV for N on Al (6−), 9.30 eV for Ga on N (4−), 9.49 eV for N on Al (4−), 7.41 eV for N on Ga (3−, spin 1/2), 8.17 eV for N on Al (3−, spin 1/2), 6.17 eV for interstitial N (2−, spin 1/2), 6.35 eV for Ga on N (2−), 13.69 eV for Al on N (4−), 3.51 eV for the N vacancy (−), 7.78 eV for N on Ga (2−), 12.12 eV for Al on N (3−, spin 1/2), 8.16 eV for N on Al (2−), 10.09 eV for Al on N (2−), 5.07 eV for interstitial N (−), 6.47 eV for Ga on N (−, spin 1/2), 8.13 eV for N on Ga (−, spin 1/2), 8.22 eV for N on Al (−, spin 1/2) and 10.00 eV for Al on N (−, spin 1/2). Where a defect costs more at a greater charge, by these energies it never takes that charge with the Fermi level in the gap. Around the Ga vacancy (3−), its 4 nearest N (at first 1.95 Å away) move about 0.15 Å outwards.", "HSE06 often falls short in a gap this wide. DD-RSH-CAM, a hybrid whose exact exchange follows the crystal's screening in r²SCAN, puts the band edges 4.9 eV apart, by our DFT code and without spin–orbit coupling. With its edges in place of HSE06's, the same defects would give a p-type limit of 0.70 eV and an n-type limit of −0.62 eV. In our tests on four oxides and nitrides, published n-type limits lay within about 0.2 eV of DD-RSH-CAM's, and three p-type ones between the two hybrids'.", "N on Ga (4+), N on Ga (3+), N on Al (4+), N on Al (3+), Ga on N (6+), Ga on N (5+) and Al on N (6+) are left out, since each doesn't hold that charge here, and takes electrons from the valence band or from distant atoms. N on Ga (5−), N on Al (5−), Ga on N (3−), Ga on Al (2−) and Ga on Al (−) are left out, since each doesn't hold that charge here, and gives electrons to the conduction band or to distant atoms. Whether a defect holds a charge was tested only in PBEsol or r²SCAN, so a state that is left out might be held with the Fermi level between r²SCAN's band edge and HSE06's. Both limits lie beyond r²SCAN's own band edges, so such a state could pin the Fermi level sooner. A hole or an electron in a wide orbital that is made of a band's own states is taken to move with that band's edge from r²SCAN to HSE06. The formation energies above include that change, which is 0.17 eV for interstitial Al (2+, spin 1/2). Far inside a band, a charge state that wasn't calculated can form first. So may one that the defect doesn't hold at the band's edge. Such a limit can therefore be too hopeful, by up to about 1 eV.", "The remaining notes are on the crystal's structure and ground state.", "Another structure of this formula, one from the Materials Project in space group P3m1, lies 6 meV per atom below the crystal."]}, "run_times": {"this_property": ["Our DFT code, r²SCAN single point (8 atoms, 5×5×5 k-mesh): 5 s on 4 vCPUs (AMD EPYC).", "Our DFT code, HSE06 single point with band energies (8 atoms, 75 k-points, bands at 1 k-point): 14 s on 16 vCPUs (AMD EPYC).", "Our DFT code, r²SCAN single point with band energies (8 atoms, 245 k-points, bands at 4 k-points): 5 s on 4 vCPUs (AMD EPYC).", "Our DFT code, r²SCAN DFPT Γ-point phonons, permittivity and Born charges with their ground state (8 atoms, 5×5×5 k-mesh, further k-points of its own for the field's response): 22 s on 4 vCPUs (AMD EPYC).", "pydefect, finite-size charge corrections, 162 runs: 2 to 5 s each on 4 vCPUs, summing to 6.2 min.", "Our DFT code, r²SCAN DFPT permittivity and Born charges with their ground state (8 atoms, 5×5×5 k-mesh, further k-points of its own for the field's response): 15 s on 4 vCPUs (AMD EPYC).", "Our DFT code, RPA@r²SCAN dielectric matrix at one q-point with its ground state (8 atoms, 9 k-points, 782 empty bands, 150 eV screening cutoff): 11 s on 4 vCPUs (AMD EPYC).", "Our DFT code, DD-RSH-CAM single point (8 atoms, 75 k-points): 11 s on 16 vCPUs (AMD EPYC).", "Our DFT code, DD-RSH-CAM's screened stand-in single point with band energies (8 atoms, 75 k-points, bands at 1 k-point): 15 s on 16 vCPUs (AMD EPYC).", "Its runs, timed or not, include those on the perfect crystal, and any on an element, but not those behind its hull of competing phases."]}}